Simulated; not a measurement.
{"formula": "CePaN2Te", "space_group": "I4mm", "property": "relaxed structure and formation energy", "method": {"name": "r²SCAN", "program": "dft", "known_error": "On compounds of Pa to Cm in our tests, with or without rVV10, it missed over 50 measured formation enthalpies by 0.07 to 0.08 eV per atom and 147 volumes by 2.2% on average. Its competing phases and elements may have used any of our builds. Put on one zero, their energies agreed within 0.13 meV per atom in nine of ten, but about one magnetic run in fifty ended in another state."}, "notes": ["A learned potential took the relaxation's first steps, and DFT finished it. No distortion of lower symmetry was looked for, except any that an order of spins or orbitals brings, so the crystal may be unstable against one.", "The values with spin–orbit coupling rest on a further run, with no atom moved and the spins started along c. All the others leave it out. With Pa to Cm we haven't tested the coupling's effect on the formation energy against measurement, and it can differ much between functionals and between programs.", "The hull is built from a list of measured and predicted phases of these elements, in the same method. Most of those were relaxed by a learned potential and then loosely by DFT, which in a few left the potential's cell as it was.", "In our tests the cohesive energies of Th to Cm missed by up to 1 eV per atom.", "Our list of phases has no other structure of this formula, so none was compared.", "Few compounds of Pa have been made, so a missing competing phase is likelier than usual.", "r²SCAN leaves the 4f electron of trivalent Ce at the Fermi level, which can make an insulator a metal. A partly filled 4f shell has several states in r²SCAN, and a calculation can end in one that is up to 0.1 eV per atom above the lowest.", "Protactinium has no stable isotope, so this crystal is radioactive.", "Its two gaps alone don't show whether spin–orbit coupling has inverted the bands.", "Beside the open 4f shell of trivalent Ce, Eu or Yb, the gap in r²SCAN usually opens at the 4f levels, and was 4 to 8 times too narrow in our tests on five oxides.", "r²SCAN can choose the wrong magnetic order, or give one to a crystal that really has none.", "The moment on Ce is the spin alone, without the orbital moment, which opposes the spin and is usually larger."], "caution": "Some of these results are doubtful; see the notes after them.", "structure": {"cell": {"a": 4.001, "c": 12.88}, "sites": [["Ce", "2a", 0, 0, 0], ["Pa", "2a", 0, 0, 0.3235], ["N", "4b", 0, 0.5, 0.3971], ["Te", "2a", 0, 0, 0.6619]], "relaxed_in": "r²SCAN", "before_relaxation": {"source": "a calculated one from the Alexandria database", "space_group": "I4mm", "cell": {"a": 3.988, "c": 12.784}, "sites": [["Ce", "2a", 0, 0, 0], ["Pa", "2a", 0, 0, 0.3216], ["N", "4b", 0, 0.5, 0.3996], ["Te", "2a", 0, 0, 0.6613]]}}, "values": {"formation_energy_eV_per_atom": -1.936, "energy_above_hull_meV_per_atom": 0, "cohesive_energy_eV_per_atom": 6.38, "band_gap_eV": 0.11, "gap_is_direct": false, "least_direct_gap_eV": 0.16, "density_g_per_cm3": 8.48, "volume_Å3_per_atom": 20.62, "magnetic_order": "ferromagnetic", "kind_of_order_is_decided_in_this_method": false, "net_moment_μB_per_formula_unit": 1.0, "formation_energy_with_spin_orbit_eV_per_atom": -1.946, "band_gap_with_spin_orbit_eV": 0.08, "dimensions_of_bonding": 3, "is_polar": true, "nearest_neighbours_Å": {"Pa–N": 2.21, "Ce–N": 2.4, "Pa–Te": 3.51}, "neighbours": {"Ce": "4 N at 2.40 Å and 4 Te at 3.51 Å [CeN₄Te₄ square antiprism]", "Pa": "4 N at 2.21 Å and 4 Te at 3.51 Å [PaN₄Te₄ square antiprism]", "N": "2 Pa at 2.21 Å and 2 Ce at 2.40 Å", "Te": "4 Pa at 3.51 Å and 4 Ce at 3.51 Å"}, "shortest_distances_of_other_pairs_Å": {"Ce–Pa": 3.63}, "lowest_mixture_of_other_formulas": [{"formula": "Pa3N4Te", "space_group": "P4/mmm", "share_of_atoms": 0.533, "formation_energy_eV_per_atom": -1.945, "structure_is_from": "Alexandria"}, {"formula": "Ce3N2Te2", "space_group": "Pnma", "share_of_atoms": 0.467, "formation_energy_eV_per_atom": -1.821, "structure_is_by_analogy": true}], "energy_above_that_mixture_meV_per_atom": -49}, "notes_on_the_results": {"notes": ["Through its 4 N and 4 Te, Ce shares faces with 4 Ce and 1 Pa, edges with 8 Pa, and corners with 4 Ce and 4 Pa. Through its 4 N and 4 Te, Pa shares faces with 1 Ce and 4 Pa, edges with 8 Ce, and corners with 4 Ce and 4 Pa.", "The formation energy is relative to fcc Ce, tetragonal Pa, N₂ molecules and trigonal Te.", "The magnetic order is undecided, since an order that lay near or below parallel spins in rougher runs has no final run on this structure.", "A distortion to a lower symmetry strains the crystal by up to 0.4% and shifts atoms by up to 0.01 Å, which is averaged out in the structure that is given.", "The band gap is indirect, from a point near k = (0.5, 0.35, 0.51) to the zone-boundary point k = (0, 0, 1). Both edges of the gap belong to the majority spin. The least direct gap within one spin lies at the zone-boundary point k = (0, 0, 1). Here k is in the reciprocal axes of the conventional cell."]}, "run_times": {"relaxation_and_ground_state": ["The learned potential PET-MAD, first guess at the structure, which DFT may not use (5 atoms): 19 s on 4 vCPUs (AMD EPYC).", "r²SCAN single point, 7 runs (spin-polarised): from 32 s (5 atoms, 100 k-points) to 2.7 min (5 atoms, 405 k-points) on 4 vCPUs, summing to 9.5 min.", "r²SCAN single point, 4 runs (10 atoms, spin-polarised): from 50 s (288 k-points, light settings) to 3.5 min (480 k-points) on 16 vCPUs, summing to 7.7 min.", "r²SCAN relaxation (5 atoms, 400 k-points, spin-polarised, 7 steps): 2.6 min on 4 vCPUs (AMD EPYC).", "r²SCAN relaxation, 2 runs (10 atoms, spin-polarised, 8 steps): 3.2 min (200 k-points) and 8.2 min (480 k-points) on 16 vCPUs (AMD EPYC).", "r²SCAN single point (5 atoms, 400 k-points, light settings): 7 s on 4 vCPUs (AMD EPYC).", "r²SCAN single point with band energies (5 atoms, 405 k-points, bands at 340 k-points, spin-polarised): 64 s on 16 vCPUs (Intel Xeon).", "r²SCAN single point with band energies, 3 runs (5 atoms, spin-polarised): from 62 s (120 k-points, bands at 16 k-points) to 2.7 min (405 k-points, bands at 22 k-points) on 4 vCPUs (AMD EPYC), summing to 5.3 min.", "r²SCAN+SOC single point with band energies (5 atoms, 120 k-points, bands at 16 k-points): 3.8 min on 4 vCPUs (AMD EPYC).", "r²SCAN+SOC single point with band energies (5 atoms, 120 k-points, with a search for the band edges over many further k-points): 2.4 min on 16 vCPUs (AMD EPYC).", "Together these used 7.5 vCPU-hours."]}}